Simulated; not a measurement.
{"formula": "HgInBr", "space_group": "P4/nmm", "property": "orbital make-up of the electronic states", "method": {"name": "r²SCAN+rVV10, with Löwdin's projections of the states", "program": "our DFT code", "known_error": "In our tests on 61 crystals, our DFT code and VASP agreed within 0.05 eV on a centre and 1 point on a share nine times in ten, but another choice of orbitals often changes a share by 10 to 60% of itself, and typically moves a centre by 0.1 eV, or by 0.3 for an early metal's d and 0.7 for a metal's p."}, "notes": ["Our DFT code projects the states on free atoms' orbitals, made orthogonal by Löwdin's method, and our own script averages over energy, so counts and shares are approximate.", "A shell's centre is the mean energy of the middle 80% of its filled states, over all its element's atoms, and its marks are the means around their 10% and 90% points. Its count includes its share of the bonds, so a formally empty shell has one too.", "Energies are from the Fermi level, and states are counted down to −17 eV. A shell may have gaps between its marks, so its centre is a mean and needn't be a level. Weight in a distant band can pull a mark far out, and the centre too.", "Densities of states are of both spins, and are converged to about 5%, except beside narrow peaks and in dips. Those at the Fermi level are averaged over about 0.1 eV, so beside a steep edge they take in its tail.", "These states are calculated without spin–orbit coupling, which would split Br 4p, Hg 5d and In 5p."], "caution": "Some of these results are doubtful; see the notes after them.", "values": {"filled_shells": {"Hg 5d": {"electrons_per_atom": 10.0, "centre_eV": -7.01, "lower_mark_eV": -7.7, "upper_mark_eV": -6.4}, "In 5s": {"electrons_per_atom": 1.9, "centre_eV": -3.85, "lower_mark_eV": -6.8, "upper_mark_eV": -1.3}, "In 5p": {"electrons_per_atom": 1.2, "centre_eV": null, "lower_mark_eV": null, "upper_mark_eV": -1.8}, "Br 4p": {"electrons_per_atom": 5.3, "centre_eV": -3.97, "lower_mark_eV": -5.9, "upper_mark_eV": -2.1}}, "states_at_the_fermi_level_per_eV_per_atom": 0.11, "mean_states_per_eV_per_atom_in_ranges_from_the_fermi_level": {"−1.5 to 0 eV": 0.29, "−0.3 to 0 eV": 0.1, "0 to 0.3 eV": 0.12, "0 to 1.5 eV": 0.22}, "shares_at_the_fermi_level_percent": {"In 5p": 21, "Br 4p": 5, "In 5s": 2, "Hg 5d": 1, "the rest": 71}, "states_at_the_fermi_level_per_eV_per_atom_of_its_element": {"Hg 5d": 0.003, "In 5s": 0.005, "In 5p": 0.072, "Br 4p": 0.017}}, "structure": {"origin_choice": 2, "cell": {"a": 4.286, "c": 9.975}, "sites": [["Hg", "2c", 0.25, 0.25, -0.013], ["In", "2c", 0.25, 0.25, 0.3034], ["Br", "2c", 0.25, 0.25, 0.6113]], "relaxed_in": "r²SCAN+rVV10", "starting_structure": "a calculated one from the Alexandria database"}, "ground_state": {"method": "r²SCAN+rVV10", "program": "our DFT code", "energy_above_hull_meV_per_atom": 67, "magnetic_order": "none"}, "notes_on_the_results": {"notes": ["Part of In 5p lies far down, among the s bands, which pull its lower mark down to −14.5 eV, and can pull its centre too, which comes out at −5.14 eV, so neither is given as a value.", "Within 1.5 eV of the Fermi level the density of states, per eV and atom and averaged over about 0.1 eV, is highest (0.84) at −1.35 eV. It stays above half of that from −1.73 to −1.07 eV, which reaches beyond those 1.5 eV. Within 1.5 eV of the Fermi level it is lowest (0.078) at −0.55 eV.", "The rest of the states lies in shells that aren't named, such as most elements' outer s, or in no orbital, as between the atoms. At the Fermi level it is so large that the named shells are a poor description. Most metals' empty p shells aren't projected on, so their neighbours' counts and shares take in part of that weight.", "The remaining notes are on the crystal's structure and ground state.", "The crystal's relaxation moved far from the starting structure."]}, "run_times": {"this_property": ["Our DFT code, r²SCAN+rVV10 single point with density of states (6 atoms, 256 k-points, 1,575-point k-mesh for the density of states): 21 s on 16 vCPUs (Intel Xeon)."]}}